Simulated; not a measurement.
{"formula": "BaCaTi2N4", "space_group": "P4mm", "property": "large polarons", "method": {"name": "r²SCAN, by Fröhlich's model and Feynman's solution of it, from the band masses, the Born charges and the vibrations at Γ", "program": "dft", "known_error": "In our tests on six simple semiconductors and halides, the electrons' coupling lay within 20% of the value that follows from measurements in five (listed by Devreese, arXiv:cond-mat/0004497) and was half of it in CuCl (whose measured phonon we took from memory), and holes, edges of d or f bands and compounds of Pb, Bi or Po weren't tested."}, "notes": ["Masses are in electron masses, at the polar phonons' energy from each band edge, and α is the Fröhlich coupling. The model leaves out short-range forces, which can trap a carrier whatever its α."], "caution": "Some of these results are doubtful; see the notes after them.", "values": {"electron_frohlich_coupling": null, "electron_polaron_binding_meV": null, "electron_polaron_mass_m_e": null, "hole_frohlich_coupling": 2.35, "hole_polaron_binding_meV": 120, "hole_polaron_mass_m_e": 1.8, "mean_longitudinal_polar_phonon_meV": 50}, "structure": {"cell": {"a": 3.898, "c": 7.773}, "sites": [["Ba", "1a", 0, 0, 0], ["Ca", "1b", 0.5, 0.5, 0.3236], ["Ti", "1a", 0, 0, 0.5742], ["Ti", "1b", 0.5, 0.5, 0.744], ["N", "1a", 0, 0, 0.3398], ["N", "1b", 0.5, 0.5, 0.979], ["N", "2c", 0.5, 0, 0.6577]], "relaxed_in": "r²SCAN", "starting_structure": "a calculated one from the Open Quantum Materials Database"}, "ground_state": {"method": "r²SCAN", "program": "dft", "energy_above_hull_meV_per_atom": 49, "magnetic_order": "none"}, "notes_on_the_results": {"notes": ["ε∞ is 7.64 and ε₀ is 51.9, and 1/ε∞ − 1/ε₀, as a mean over directions, is 0.110. The longitudinal polar modes that screen most lie between 13 and 98 meV. One mean stands for them only roughly.", "Electrons, at Γ: the conductivity mass is 0.34, and α uses ⟨√m⟩² = 0.45. Summed over the polar modes, α is 1.32, and with a mean phonon of 49 meV the length √(ħ/2mω) is 13.2 Å. The polaron is bound by 66.0 meV, and its mass is 0.49. With the band's anisotropy, the coupling is taken to add to the polaron's mass as α = 1.93 would in a round band. By direction and band, the masses run from about 0.21 to 5.4 or more, so one mass stands for them only roughly. None of these numbers for the electrons counts as a value, since in r²SCAN another valley at Z, or a flat stretch of the band, lies within 0.05 eV of their edge, and the model leaves that out.", "Holes, at M: the conductivity mass is 1.0, and α uses ⟨√m⟩² = 1.4, over 2 bands. Summed over the polar modes, α is 2.35, and with a mean phonon of 50 meV the length √(ħ/2mω) is 7.4 Å. The polaron is bound by 120 meV, and its mass is 1.8. With the band's anisotropy, the coupling is taken to add to the polaron's mass as α = 2.78 would in a round band. The bands' mixing, which is left out, would make the polaron heavier. By direction and band, the masses run from about 0.36 to 5.7 or more, so one mass stands for them only roughly. Another valley at A, 0.06 eV further from the gap, is left out.", "In this method a strain lowers the structure's energy, so it is mechanically unstable, and these values are for it undistorted.", "With so narrow a calculated gap, ε∞ and a light band's mass can be far off, and the polarons' values with them.", "The remaining notes are on the crystal's structure and ground state.", "At its size, the gap in r²SCAN is typically 20 to 40% too narrow, by our tests, and can be under half the real one."]}, "run_times": {"this_property": ["r²SCAN DFPT Γ-point phonons, permittivity and Born charges with their ground state (8 atoms, 192 k-points, further k-points of its own for the field's response): 41 s on 16 vCPUs (Intel Xeon).", "r²SCAN DFPT Γ-point phonons with their ground state (8 atoms, 810 k-points): 81 s on 16 vCPUs (Intel Xeon).", "r²SCAN single point with band energies, 7 runs (8 atoms, 64 k-points): from 8 s (bands at 8 k-points) to 21 s (bands at 49 k-points) on 4 vCPUs (Intel Xeon), summing to 90 s.", "Together these used 39 vCPU-minutes."]}}